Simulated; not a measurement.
{"formula": "AlNb(PO4)2(SO4)", "space_group": "Cc", "property": "lattice thermal conductivity", "of": {"temperature_K": 300}, "method": {"name": "the phonons' Boltzmann equation with three-phonon, four-phonon and isotope scattering, and wave-like tunnelling between branches, on forces from r²SCAN", "program": "The DFT code, phono3py 4.13 and FourPhonon 1.3, with our own scripts for the force constants", "known_error": "In our tests near 300 K, some in PBEsol, crystals that were too anharmonic for this method or had imaginary modes came out at 0.3 to 4 times the measured value."}, "notes": ["The crystal is taken as perfectly ordered, and any mixing of its elements on one kind of site, as in a solid solution, would usually lower the conductivity, and greatly if their masses differ widely.", "An element's sites are numbered in the order in which the structure lists them.", "Wavevectors q are in the reciprocal axes of the conventional cell.", "The remaining notes are on the crystal's structure and ground state.", "In a wide-gap oxide of Ti, V, Nb, Ta, Mo or W, the gap in r²SCAN is typically 0 to 15% below the measured edge of absorption, by our tests."], "caution": "Some of these results are doubtful; see the notes after them.", "values": {"conductivity_W_per_m_K": null}, "structure": {"cell": {"a": 14.722, "b": 8.479, "c": 8.765, "beta": 124.47}, "sites": [["Al", "4a", -0.0026, 0.2478, -0.002], ["Nb", "4a", 0.2176, 0.2592, 0.6487], ["P", "4a", 0.0933, 0.4697, 0.8117], ["P", "4a", 0.4683, 0.4089, 0.8061], ["S", "4a", 0.2544, 0.1172, 0.3186], ["O", "4a", 0.03, 0.3687, 0.8588], ["O", "4a", 0.0249, 0.424, 0.1487], ["O", "4a", 0.0722, 0.1715, 0.4751], ["O", "4a", 0.1521, 0.1809, 0.1623], ["O", "4a", 0.1691, 0.3624, 0.7813], ["O", "4a", 0.1816, 0.4327, 0.4846], ["O", "4a", 0.2637, 0.1347, 0.4945], ["O", "4a", 0.2588, 0.0573, 0.7973], ["O", "4a", 0.3463, 0.1906, 0.3277], ["O", "4a", 0.3689, 0.3286, 0.7967], ["O", "4a", 0.4701, 0.4187, 0.3423], ["O", "4a", 0.4607, 0.3735, 0.6314]], "relaxed_in": "r²SCAN", "starting_structure": "a calculated one from the Materials Project"}, "ground_state": {"method": "r²SCAN", "program": "dft", "energy_above_hull_meV_per_atom": 20, "magnetic_order": "none"}, "notes_on_the_results": {"notes": ["The conductivity isn't settled, since the calculation gives its phonons a mean width of 8.1% of their frequencies, which is too wide for the method, whose limit is 8%. That width may be the method's error, since the crystal has stiff bonds, with phonons up to 1356 cm⁻¹, and where such bonds swing, as in a molecular ion, this method can overstate four-phonon scattering. Without four-phonon scattering, whose calculated rates are unsure once they are so high, the mean width would be 4.2%. The fitted force constants give no imaginary phonon.", "The solution itself came to 1.28 W/(m K), as a mean over directions. That and the figures below may be far off, and count as no values. In our tests, crystals that were too anharmonic mostly came out at 0.4 to 0.9 times their measured conductivities, but CuI at 4 times. The force constants were fitted to the forces in 142 randomly displaced supercells, with Born charges found by perturbation theory with r²SCAN.", "By direction, the solution came to 1.35 W/(m K) along a, 1.32 along b and 1.32 along c, and its principal values are 1.12, 1.32 and 1.40. The lowest lies 25° from the normal to a and b.", "The heat capacity is 1.96 MJ/(m³ K). In displacements as large as classical thermal motion's, the cubic forces are 12% of the harmonic ones. The strongest bonds set that figure, which says little of a loosely held atom. Over all the modes, most of which carry little heat, the phonons' widths are on average 8.1% of their frequencies, and would be 4.2% without four-phonon scattering. Four-phonon collisions make 29% of the scattering of those that carry the heat.", "Half of the heat is carried by phonons below 167 cm⁻¹, and nine tenths below 552, in a spectrum that reaches 1356 and whose widest gap runs from 685 to 849. Half is carried by free paths of over 0.81 nm, in modes that hold 9.8% of the heat capacity. Half is carried by phonons that are faster than 1.7 km/s, and half by those that live longer than 0.52 ps. These medians follow whichever modes still carry the heat, so more scattering can raise them.", "By frequency, in steps of 100 cm⁻¹ from zero, the shares of the heat are 33, 23, 16, 9, 6, 6 and 2%, with 3% above 700. By branch, counted from the lowest at each wavevector, the first 6 carry 4, 7, 6, 6, 3 and 5%, and the other 96 together 68%.", "These are the 8 modes with the largest shares of the heat on this mesh of 150 wavevectors, each with its number of equivalent wavevectors, its frequency, speed and lifetime, and their joint share: branch 4 at q = (0, 0, 1/5), ×2, 44 cm⁻¹, 5.5 km/s, 1.6 ps, 2.9%; branch 4 at q = (1/3, 1/5, 0), ×4, 56 cm⁻¹, 3.8 km/s, 1.2 ps, 1.7%; branch 2 at q = (0, 1/5, 0), ×2, 34 cm⁻¹, 4.4 km/s, 1.0 ps, 1.1%; branch 3 at q = (1/3, 0, −1/5), ×2, 43 cm⁻¹, 4.4 km/s, 0.96 ps, 1.1%; branch 3 at q = (0, 1/5, 1/5), ×4, 52 cm⁻¹, 3.4 km/s, 0.92 ps, 1.0%; branch 6 at q = (0, 1/5, 1/5), ×4, 80 cm⁻¹, 4.7 km/s, 0.43 ps, 1.0%; branch 2 at q = (1/3, 0, 0), ×2, 33 cm⁻¹, 3.4 km/s, 1.4 ps, 1.0%; branch 8 at q = (2/3, 1/5, −3/5), ×4, 104 cm⁻¹, 4.0 km/s, 0.58 ps, 0.6%. The modes nearest Γ also stand for the longer waves that the mesh misses, so their shares, and those of the lowest frequencies, depend on the mesh. The four-phonon rates are sampled at random, so the lifetime and share of a mode that is scattered mostly that way can be far off.", "It would be 24% higher without four-phonon scattering, the same with one isotope of each element, and 1% lower by relaxation times, which treat every collision as resisting the flow. Tunnelling between modes gives 69% of it, or 0.89 W/(m K), which is left out of the shares of the heat above. In grains of 100 nm, whose walls scatter every phonon, it is 1.27 W/(m K), or 99% as much. That includes 0.89 W/(m K) of tunnelling, which was calculated again with the walls' scattering added to the modes' widths. Of the heat in those grains, tunnelling aside, half is carried below 169 cm⁻¹ and nine tenths below 552, and the lowest three branches carry 17%. With tunnelling, the conductivity within such a grain is 1.34 W/(m K) along a, 1.31 along b and 1.32 along c. Tunnelling isn't calculated again for the mean values without four-phonon scattering and with one isotope of each element, but is held at 0.89 W/(m K).", "By the fitted force constants, the lowest optical mode at Γ is 8 cm⁻¹, with 98% of its kinetic energy on O (16% on O8 and 12% on O9); and the lowest mode of the waves that double the cell, at q = (1/2, 1/2, 0), is 17 cm⁻¹, with 80% of its kinetic energy on O (14% on O1 and 12% on O6) and 10% on P. Under 40 cm⁻¹ the fit can be off by tens of cm⁻¹, and can hide a weak instability. A mode can be low because its atoms are heavy, so these shares needn't show which atom is held most loosely.", "At 300 K its phonons are strongly damped. Heat then also shifts their frequencies, which is left out, and can change the value by a third or more. The widths and the four-phonon share may be too high, and the conductivity too low, since the crystal has stiff bonds, with phonons up to 1356 cm⁻¹, and where such bonds swing, as in a molecular ion, this method can overstate four-phonon scattering.", "In its harmonic spectrum, by frozen waves, a mode at Γ or on the zone's boundary is too soft, beside the calculation's noise, to be sure of its frequency or that it's real."]}, "run_times": {"this_property": ["Drawing of randomly displaced supercells: 9 s on 4 vCPUs (Intel Xeon).", "r²SCAN single point, 146 runs: from 5 s (102 atoms, 2 k-points) to 71 s (136 atoms, 2×2×2 k-mesh) on 16 vCPUs, summing to 48 min.", "r²SCAN DFPT permittivity and Born charges with their ground state (34 atoms, 3×3×3 k-mesh, further k-points of its own for the field's response): 23 s on 16 vCPUs (AMD EPYC).", "phono3py and FourPhonon, phonon Boltzmann transport with three-phonon scattering and randomly sampled four-phonon processes, after a fit of force constants to given forces (34 atoms, 150 three-phonon q-points): 28 min on 32 vCPUs (Intel Xeon).", "Together these used 28 vCPU-hours."]}}